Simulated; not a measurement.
{"formula": "MgZnSe2", "space_group": "P-4m2", "property": "a dopant's or impurity's charge states, levels and formation energy", "of": {"defect": "B on Mg's site"}, "series": ["Guests on Mg's site in MgZnSe2 (P-4m2)", "B on Mg's site in different crystals"], "results": {"r²SCAN+rVV10": {"method": {"name": "r²SCAN+rVV10 supercell at one k-point, searched from several starting structures in PBEsol, corrected for its size, and set against HSE06's band edges, with the energies of the states that are stable or nearly so from a larger supercell of 96 atoms", "program": "VASP 6.6.1 for the supercells and the alignment of the band edges, and our DFT code for the host's permittivities, gap in HSE06 and competing phases, with our own scripts for the search, the relaxations and the size correction", "known_error": "As it's run here, 16 levels of single donors were 0.12 eV from measured ones on average, or 39% of their mean depth. It gave no value for 4 more, which may be the harder ones. The tests of the method as it's run here weren't blind: the calculation, and our rules for which values count, were refined after results on those cases had been seen, though nothing was fitted to them. With earlier builds and no larger supercell, a blind test missed our pass mark on 20 donors, whose depths were 0.15 eV from measured ones on average (75% of the mean depth). Formation energies were checked only for 8 interstitial 3d metals in Si, and were 0.43 eV (16%) from measured ones on average, and mostly too low.", "formation_energies": "They are VASP's, all lowered by 0.02 eV, which is our DFT code's difference from it on single points at a charge of +1, each with its own elements. That is because VASP's PAW files here are lighter."}, "values": {"host_band_gap_in_HSE06_eV": 2.94, "stable_charges": [1, -1], "further_charges_may_be_stable": true, "transition_levels": [{"charges": "+1/-1", "above_valence_band_eV": 2.88, "below_conduction_band_eV": 0.07}], "formation_energy_with_fermi_level_at_valence_band_top_eV": {"+1": -0.24, "-1": 5.52}, "formation_energy_with_fermi_level_in_mid_gap_eV": 1.24, "growth_for_these_energies": {"favours_the_defect": "most", "chemical_potentials_from_elements_at_0_K_eV": {"B": -0.15, "Mg": -2.62}, "in_equilibrium_with": ["the phases into which the crystal would decompose, in its place", "solid BSe from our own calculations", "solid MgSe from the Materials Project"]}}, "bader_charges": {"method": "Bader's partition of r²SCAN+rVV10's density in our DFT code, on VASP's structures and spins, in units of e. They are usually much smaller than formal charges.", "by_the_cell's_charge": {"+1": {"guest": 0.83, "atom_that_it_replaces": 1.65, "nearest_neighbours": [{"element": "Se", "count": 4, "mean_charge": -0.91, "in_the_perfect_crystal": -1.25}]}, "−1": {"guest": 0.07, "atom_that_it_replaces": 1.65, "nearest_neighbours": [{"element": "Mg", "count": 1, "mean_charge": 1.65, "in_the_perfect_crystal": 1.64}, {"element": "Se", "count": 3, "mean_charge": -0.96, "in_the_perfect_crystal": -1.25}]}}}, "second_code": {"method": "Our DFT code repeated the stable states in r²SCAN+rVV10 as single points on VASP's structures and spins, with its own PAW files and its own energies of the elements. It then searched each for a lower electronic state, with the spin free and the atoms held. The structures, the band edges, any change in a larger supercell and any hydrogen-like estimate are taken from the first calculation, so those aren't checked.", "levels_above_valence_band": {"(+1/−1)": {"VASP_eV": 2.88, "dft_eV": 2.88, "difference_as_percent_of_the_gap": 0.1}}, "formation_energy_from_the_elements_in_mid_gap": {"VASP_eV": 3.73, "dft_eV": 3.71, "difference_as_percent": -0.6}, "search_by_charge": {"+1": "It found no state more than 0.05 eV lower.", "−1": "It found no state more than 0.05 eV lower."}}, "g0w0": {"method": "Our DFT code ran G₀W₀ from r²SCAN, without spin–orbit coupling, on the host's own cell, with a k-mesh of 4×4×3, and on the defect's closed shells, with the supercell's 48 sites and one k-point. A closed shell's quasiparticle gives the level with the atoms held, and our own code corrects that for the cell's size, taking its charge as a point. VASP's energy of the relaxation that follows is added where an electron leaves, and subtracted where one arrives. A level that takes several electrons at once is the mean of its steps. These levels weren't converged in the cell's size or checked against measurements, and a d or f level can depend strongly on the functional from which G₀W₀ starts.", "host's_gap_eV": 3.52, "levels": {"(+1/−1)": {"r²SCAN+rVV10's_level_as_percent_of_HSE06's_gap": 98, "G₀W₀'s_level_above_its_valence_band_eV": 3.3, "as_percent_of_its_gap": 94, "steps": [{"from_charge": 1, "to_charge": 0, "G₀W₀'s_level_with_the_atoms_held_eV": 3.91, "r²SCAN+rVV10's_relaxation_energy_eV": 0.51, "change_in_a_larger_supercell_eV": 0.01}, {"from_charge": -1, "to_charge": 0, "G₀W₀'s_level_with_the_atoms_held_eV": 2.25, "r²SCAN+rVV10's_relaxation_energy_eV": 0.99, "change_in_a_larger_supercell_eV": -0.04}]}}}}, "HSE06": {"method": {"name": "HSE06 supercell at one k-point, with the atoms relaxed from where r²SCAN+rVV10 left them after a search in PBEsol, and corrected for its size, with r²SCAN+rVV10's changes of energy in a larger supercell of 96 atoms", "program": "Our DFT code, after the semilocal runs in VASP 6.6.1, with our own scripts for the search, the relaxations and the size correction", "known_error": "As it's run here, 19 levels of single donors were 0.10 eV from measured ones on average, or 32% of their mean depth. It gave no value for 1 more, which may be the harder ones. The tests of the method as it's run here weren't blind: the calculation, and our rules for which values count, were refined after results on those cases had been seen, though nothing was fitted to them. With an earlier build of VASP, no larger supercell and the atoms held, a blind test missed our pass mark on 20 donors, whose depths were 0.13 eV from measured ones on average (59% of the mean depth)."}, "values": {"host_band_gap_eV": 2.94, "stable_charges": [1, 0], "transition_levels": [{"charges": "+1/0", "rests_on": "a hydrogen-like model with r²SCAN's band mass", "above_valence_band_eV": 2.9, "below_conduction_band_eV": 0.04, "kind": "shallow donor"}]}}, "DD-RSH-CAM": {"method": {"name": "DD-RSH-CAM supercell at one k-point, with the atoms relaxed from where r²SCAN+rVV10 left them after a search in PBEsol, and corrected for its size, with r²SCAN+rVV10's changes of energy in a larger supercell of 96 atoms", "program": "Our DFT code, after the semilocal runs in VASP 6.6.1, with our own scripts for the search, the relaxations and the size correction", "known_error": "As it's run here, 20 levels of single donors were 0.15 eV from measured ones on average, or 50% of their mean depth, and mostly too deep. The tests of the method as it's run here weren't blind: the calculation, and our rules for which values count, were refined after results on those cases had been seen, though nothing was fitted to them. With an earlier build of VASP, no larger supercell and the atoms held, a blind test missed our pass mark on 17 donors, whose depths were 0.19 eV from measured ones on average (79% of the mean depth)."}, "values": {"host_band_gap_eV": 3.75, "stable_charges": [1, -1], "transition_levels": [{"charges": "+1/-1", "above_valence_band_eV": 3.49, "below_conduction_band_eV": 0.26}]}}}, "agreement": "The functionals r²SCAN+rVV10, HSE06 and DD-RSH-CAM agree that this defect can turn positive (a donor level), but not on whether it can also turn negative (an acceptor level): in r²SCAN+rVV10 and DD-RSH-CAM it is stable at a charge of +1 and −1; in HSE06 at +1 and 0. A level counts here however deep it is, and needn't dope the crystal. Further charges may be stable in r²SCAN+rVV10. The one level that can be compared is (+1/−1): r²SCAN+rVV10 and DD-RSH-CAM put it 98% and 93% of the way up their gaps, and differ by 5% of the gap. These results aren't independent: the hybrids start from r²SCAN+rVV10's structures and spins, or from each other's, and try no other charge, and r²SCAN+rVV10 takes HSE06's band edges.", "formation_energy_from_the_elements_in_mid_gap": {"about": "The guest comes from its element at 0 K, and any atom that it replaces returns to its own, so no compound limits their chemical potentials. The Fermi level is in the middle of HSE06's gap, and each method has its own lowest charge there. The elements have r²SCAN's structures and magnetic orders in each method, but for weak moments and moves worth under 0.05 eV, and any change that r²SCAN found in a larger supercell is added in each. Unless it's noted otherwise, the r²SCAN and rev-vdW-DF2 values are VASP's, shifted by our DFT code's difference from it on single points in r²SCAN. The HSE06 value comes from the same code and supercells as its levels, with no dispersion forces. The rev-vdW-DF2 value comes from single points in VASP on r²SCAN's structures and spins, at each charge within 0.5 eV of the lowest in r²SCAN. HSE06's and rev-vdW-DF2's formation energies haven't been checked against measurements.", "r²SCAN+rVV10": {"program": "VASP, shifted towards our DFT code", "charge": 1, "energy_eV": 3.71}, "HSE06": {"program": "our DFT code", "charge": 1, "energy_eV": 3.44, "by_charge_with_fermi_level_at_valence_band_top_eV": {"+1": 1.97}}, "rev-vdW-DF2": {"program": "VASP, shifted towards our DFT code", "charge": 1, "energy_eV": 3.18}, "agreement": {"on_the_sign": "they agree", "spread_eV": 0.53, "spread_as_percent_of_the_mean_size": 15}}, "explaining_quantities": {"about": "These are for the first supercell, and the charges that came out stable, except those whose energy is only an estimate. Each functional relaxes from the last one's structure, and stops once it's predicted to gain under 8 meV more (16 in r²SCAN, after its first step), so distances may be a few hundredths of an Å off its own minimum, or still the last one's. One k-point can split bonds that should be equal, by as much as 6% for a soft centre in a narrow gap, and so a splitting of that size doesn't show a real distortion. A guest's move off its site may be false too. Orbitals are Kohn–Sham ones at the supercell's one k-point, which misses the band edges, and count from that functional's own valence-band top with no correction for the cell's charge, so they aren't transition levels. The nearest atoms needn't all be bonded.", "host_band_edges_on_r²SCAN+rVV10's_structure_with_the_mean_potentials_aligned": {"r²SCAN+rVV10": {"valence_band_top_eV": 0.0, "conduction_band_bottom_eV": 2.42}, "HSE06": {"valence_band_top_eV": -0.35, "conduction_band_bottom_eV": 2.6}}, "host_static_permittivity_in_r²SCAN_principal_values": [7.8, 8.1, 8.1], "r²SCAN+rVV10": {"moments_and_shares": "within VASP's atomic spheres", "nearest_atoms_of_the_replaced_atom_Å": {"Se": [2.55, 2.55, 2.55, 2.55]}, "by_charge": {"+1": {"no_atom_moved_in_this_functional": true, "nearest_atoms_Å": {"Se": [2.12, 2.12, 2.12, 2.12]}, "guest_off_its_site_Å": 0.02, "largest_move_of_a_host_atom_Å": 0.44, "the_cell's_moment_μB": 0, "highest_filled_orbital": {"eV": -0.23, "percent_on_the_guest": 0}, "lowest_empty_orbital": {"eV": 3.16, "percent_on_the_guest": 10}}, "-1": {"nearest_atoms_Å": {"Se": [2.15, 2.16, 2.36], "Mg": [2.45]}, "guest_off_its_site_Å": 1.46, "largest_move_of_a_host_atom_Å": 0.58, "the_cell's_moment_μB": 0, "highest_filled_orbital": {"eV": 1.51, "percent_on_the_guest": 37}, "lowest_empty_orbital": {"eV": 3.45, "percent_on_the_guest": 16}}}}, "HSE06": {"moments_and_shares": "Hirshfeld's and Voronoi's, in our DFT code", "nearest_atoms_of_the_replaced_atom_Å": {"Se": [2.54, 2.54, 2.54, 2.54]}, "by_charge": {"+1": {"nearest_atoms_Å": {"Se": [2.12, 2.12, 2.12, 2.12]}, "guest_off_its_site_Å": 0.01, "largest_move_of_a_host_atom_Å": 0.43, "the_cell's_moment_μB": 0, "highest_filled_orbital": {"eV": -0.25, "percent_on_the_guest": 0}, "lowest_empty_orbital": {"eV": 3.77, "percent_on_the_guest": 6}}}}, "DD-RSH-CAM": {"moments_and_shares": "Hirshfeld's and Voronoi's, in our DFT code", "nearest_atoms_of_the_replaced_atom_Å": {"Se": [2.54, 2.54, 2.54, 2.54]}, "by_charge": {"+1": {"nearest_atoms_Å": {"Se": [2.11, 2.11, 2.11, 2.12]}, "guest_off_its_site_Å": 0.01, "largest_move_of_a_host_atom_Å": 0.43, "the_cell's_moment_μB": 0, "highest_filled_orbital": {"eV": -0.25, "percent_on_the_guest": 0}, "lowest_empty_orbital": {"eV": 4.56, "percent_on_the_guest": 8}}, "-1": {"nearest_atoms_Å": {"Se": [2.15, 2.15, 2.34], "Mg": [2.44]}, "guest_off_its_site_Å": 1.47, "largest_move_of_a_host_atom_Å": 0.59, "the_cell's_moment_μB": 0, "highest_filled_orbital": {"eV": 1.73, "percent_on_the_guest": 38}, "lowest_empty_orbital": {"eV": 4.82, "percent_on_the_guest": 16}}}}}, "structure": {"host": {"relaxed_in": "r²SCAN+rVV10", "relaxed_by": "our DFT code", "cell": {"a": 4.081, "c": 5.816}, "sites": [["Mg", "1a", 0, 0, 0], ["Zn", "1c", 0.5, 0.5, 0.5], ["Se", "2g", 0, 0.5, 0.2628]], "starting_structure": "an ordered model of a disordered alloy, made by putting other elements into a structure from the Materials Project or the Crystallography Open Database and relaxing it with the learned potential PET-OMat"}, "defect_in_r²SCAN+rVV10": {"supercell_vectors_Å": [[-4.081, -8.161, -5.816], [4.081, -8.161, 5.816], [-8.161, 4.081, 5.816]], "the_16_nearest_atoms_from_the_guest_by_charge_Å": {"+1": [["Se", 1.72, 0.0, -1.24], ["Se", 0.01, -1.73, 1.23], ["Se", -1.72, 0.0, -1.24], ["Se", -0.01, 1.72, 1.25], ["Zn", -2.02, -1.96, 2.79], ["Zn", 2.05, 1.92, 2.8], ["Zn", 1.94, -2.04, -2.8], ["Zn", 1.98, 2.05, -2.78], ["Zn", -1.94, 2.06, -2.81], ["Zn", 2.06, -1.95, 2.82], ["Mg", -4.0, 0.04, 0.08], ["Zn", -1.95, -2.06, -2.83], ["Zn", -2.06, 1.95, 2.83], ["Mg", 4.05, -0.04, -0.01], ["Mg", 0.01, 4.06, -0.01], ["Mg", -0.02, -4.07, -0.04]], "-1": [["Se", -1.06, -1.78, 0.57], ["Se", -1.12, 1.74, 0.61], ["Se", 0.51, -0.04, -2.3], ["Mg", 2.38, -0.05, -0.58], ["Zn", 0.9, 1.95, 2.05], ["Zn", 0.91, -2.05, 2.07], ["Se", 0.88, -0.04, 3.52], ["Se", 2.97, 2.06, 0.72], ["Se", 2.96, -2.15, 0.74], ["Se", -3.18, -0.03, -2.33], ["Mg", -1.2, 3.9, -0.85], ["Zn", -3.18, -1.98, 1.93], ["Mg", -1.23, -3.96, -0.89], ["Zn", 0.75, 1.96, -3.71], ["Zn", 0.74, -2.03, -3.75], ["Zn", -3.27, 2.0, 2.04]]}}}, "notes": {"on all the methods": ["Charges from +1 to −1 were calculated, in a supercell of 48 atoms whose images lie 10.8 Å apart. There, at one mean-value k-point, away from Γ, VASP relaxed 43 defect structures with PBEsol, and then, with r²SCAN+rVV10, the best at each charge that the defect held. A relaxation stops, often at its first step in the second functional, once it is predicted to gain under 4 meV more in the first or 8 meV in the second (16 after its first step), and that gain is counted. One that runs out of steps may have up to 50 meV left. The size correction (after Kumagai and Oba) uses a static permittivity of 7.8 to 8.1 by axis. Of the structures in PBEsol, 28 began from random distortions, at charges of +1, 0 and −1. Where PBEsol left other forms near the best there, the lowest few were relaxed in r²SCAN+rVV10 too. Last, three in PBEsol began from the best structure of a nearby charge. That stage found no clearly lower state that is counted. Since the first supercell's size can decide between close structures, one more of them, at a charge of −1, was relaxed in r²SCAN+rVV10 in a larger one too. No clearly lower state came of that.", "Only the nearest neighbours are listed, so longer bonds may be left out.", "Every value leaves out spin–orbit coupling, which in r²SCAN+rVV10 narrows the host's gap by 0.12 eV (5%).", "The host was relaxed with its symmetry kept. On a coarser k-mesh that both codes took, VASP's gap with the supercell's PAW files differs from our DFT code's in HSE06 by −0.015 eV (−0.5%), and in DD-RSH-CAM by −0.023 eV (−0.6%).", "DD-RSH-CAM's share of exact exchange comes from the electronic permittivity in r²SCAN, and wasn't made self-consistent. Fitted to the screening in the random-phase approximation on r²SCAN's bands, its inverse range is 1.19 Å⁻¹.", "The search can still miss a lower structure. In 91 settled defects of a random sample, twelve further random starting structures at each charge that they held lowered the least energy at some Fermi level by over 0.1 eV in 11, in r²SCAN's first supercell. The median of those falls was 0.4 eV (17% of the gap), and the largest 1.9 eV. Counting unstable charges too, 27 of 424 states fell by over 0.1 eV. This record's values include no such further random structures.", "To scale any error here, 0.1 eV is 3.4% of this crystal's gap in HSE06. The tests and other runs of ours that the methods' notes cite mostly used earlier builds of the programs."], "on r²SCAN+rVV10": ["Aligned by the mean electrostatic potential, HSE06's valence-band top lies 0.35 eV below r²SCAN+rVV10's, and its conduction-band bottom 0.17 eV above r²SCAN+rVV10's, whose gap is 2.42 eV with the supercell's settings. Unless it is said below, a deep level stays put while those edges move, so its depth changes by that edge's shift.", "With r²SCAN+rVV10, VASP also relaxed the states that are stable or nearly so in a larger supercell, of 96 atoms whose images lie 14.2 Å apart, and corrected them likewise. That changed their energies by −0.03 eV at +1, −0.02 eV at 0 and −0.07 eV at −1. The results include those changes, while the structures are the first cell's. Any other charge takes the change of the nearest one that was repeated. Counting from the valence-band top, the first cell alone gave (+1/−1) at 2.89 eV.", "The level (+1/−1) takes more than one electron at once, but there the charge 0 lies 0.03 eV higher by a hydrogen-like estimate, so near that a negative U isn't shown.", "At a charge of +1, it has 4 Se at 2.12 Å, where Mg had 4 Se at 2.55 Å. At a charge of −1, it has 3 Se at 2.15 to 2.36 Å and 1 Mg at 2.45 Å, where Mg had 4 Se at 2.55 Å (of which 1 Se is now 3.94 Å away), and lies 1.5 Å off the site.", "These energies put the crystal 29 meV per atom above its competing phases of other formulas, which is within the functional's error, so it is taken as level with them, which narrows the chemical potentials' range or fixes them.", "With the Fermi level less than 0.24 eV above the valence-band top its energy is below zero, so it would form until it had pushed the Fermi level back.", "The level (+1/−1) lies so near the conduction-band bottom that the charge −1 may not be stable. HSE06 often makes so wide a gap too narrow, by a few tenths of an eV or, in the widest, by over 2 eV, so levels may lie further from one edge or both than is given, and one just inside the true gap may be missed. The edges' error also passes into the formation energies of charged states, and of those with a shallow or localised carrier.", "The chemical potentials rest on energies at 0 K in r²SCAN+rVV10, by our DFT code, of the elements, the host and any competing phases, each relaxed within its symmetry and searched for lower magnetic states in small cells. Those phases were picked from lists of known and predicted crystals by earlier calculations and learned potentials' estimates, so one may have been missed. Unmeasured cells that seem to be only the host with a little of the guest weren't counted.", "The formation energy depends only on the difference between the two chemical potentials, and other pairs may give the same.", "The potentials depend on a compound of which our lists have no measured structure. If it isn't really so stable, the defect would usually cost less."], "on HSE06": ["Our DFT code then relaxed the perfect cell and three of the defect's structures in HSE06, on the same lattice but without dispersion forces. The perfect cell's atoms moved by up to 0.01 Å, which gained 0.00 eV, and the defect's structures were given the same moves beforehand. The valence-band top and the gap of 2.94 eV are HSE06's by our DFT code for the crystal's own cell, whose atoms were relaxed likewise, but on a k-mesh and with its symmetry kept. That hardly changed the gap.", "At each structure's end our DFT code searched for a lower electronic state, with the net spin free. The atoms were held in that search, so it can miss a state that is lower only once they have moved. For the states that count it found none more than 0.03 eV lower.", "With r²SCAN+rVV10, VASP also relaxed the states that are stable or nearly so in a larger supercell, of 96 atoms whose images lie 14.2 Å apart, and corrected them likewise. That changed their energies by −0.03 eV at +1, −0.02 eV at 0 and −0.07 eV at −1. HSE06 wasn't run in that cell, and its energies at those charges are given the same changes. Any other charge takes the change of the nearest one that was repeated.", "As the Fermi level rises through the gap, the defect's charge goes from +1 to 0. (+1/0) is shallow: no deeper state of its electron was found, and a hydrogen-like model with a calculated band mass of 0.18 free-electron masses binds it by roughly 0.038 eV. No negative state was found to be stable in the gap (though the crossing (+1/−1) lies only 0.08 eV inside the conduction band).", "Counting from the valence-band top, the study from r²SCAN+rVV10's energies, in the same gap, has (+1/−1) at 2.88 eV.", "At a charge of +1, it has 4 Se at 2.12 Å, where Mg had 4 Se at 2.55 Å.", "At a charge of −1 it can rearrange, but the best such structure that was found misses being stable by 0.19 eV where it comes nearest: it has 3 Se at 2.15 to 2.35 Å and 1 Mg at 2.44 Å, where Mg had 4 Se at 2.55 Å (of which 1 Se is now 3.91 Å away), and lies 1.5 Å off the site.", "The defect's own relaxation in HSE06 gained 0.00 eV at +1, 0.01 eV at 0 and 0.01 eV at −1.", "A shallow level's depth isn't the hybrid's own, since the model takes the mass and permittivity that the study in r²SCAN used. HSE06 often makes so wide a gap too narrow, by a few tenths of an eV or, in the widest, by over 2 eV, so levels may lie further from one edge or both than is given, and one just inside the true gap may be missed."], "on DD-RSH-CAM": ["Our DFT code then relaxed the perfect cell and three of the defect's structures in DD-RSH-CAM, on the same lattice but without dispersion forces. The perfect cell's atoms moved by up to 0.02 Å, which gained 0.04 eV, and the defect's structures were given the same moves beforehand. The valence-band top and the gap of 3.75 eV are DD-RSH-CAM's by our DFT code for the crystal's own cell, whose atoms were relaxed likewise, but on a k-mesh and with its symmetry kept. That widened the gap by 0.01 eV. DD-RSH-CAM's share of exact exchange falls from 100% at short range to 19% at long range, which is the inverse of the crystal's electronic permittivity, and is half way between at 0.4 Å.", "At each structure's end our DFT code searched for a lower electronic state, with the net spin free. The atoms were held in that search, so it can miss a state that is lower only once they have moved. For the states that count it found none more than 0.03 eV lower.", "With r²SCAN+rVV10, VASP also relaxed the states that are stable or nearly so in a larger supercell, of 96 atoms whose images lie 14.2 Å apart, and corrected them likewise. That changed their energies by −0.03 eV at +1, −0.02 eV at 0 and −0.07 eV at −1. DD-RSH-CAM wasn't run in that cell, and its energies at those charges are given the same changes. Any other charge takes the change of the nearest one that was repeated.", "As the Fermi level rises through the gap, the defect's charge goes from +1 to −1. (+1/−1) lies 3.49 eV above the valence-band top and 0.26 eV below the conduction-band bottom. It takes more than one electron at once (negative U), and there the charge 0 lies 0.13 eV higher.", "Counting from the valence-band top, the study from r²SCAN+rVV10's energies, in HSE06's gap of 2.9 eV, has (+1/−1) at 2.88 eV. That puts (+1/−1) 0.07 eV below HSE06's conduction-band bottom.", "At a charge of +1, it has 4 Se at 2.11 Å, where Mg had 4 Se at 2.54 Å. At a charge of −1, it has 3 Se at 2.15 to 2.34 Å and 1 Mg at 2.44 Å, where Mg had 4 Se at 2.54 Å (of which 1 Se is now 3.91 Å away), and lies 1.5 Å off the site.", "The defect's own relaxation in DD-RSH-CAM gained 0.00 eV at +1, 0.01 eV at 0 and 0.01 eV at −1.", "The following capture's numbers are only for information, and aren't settled, since one of its two states isn't counted as stable. At a charge of −1 the defect can capture a hole from the valence-band top, which frees 3.36 eV. The atoms then move, by 4.9 amu^½ Å in mass-weighted distance, and give 1.16 eV to phonons, so the emission peaks at 2.21 eV. Of that relaxation, 0.12 eV is the correction for the cell's size, mostly for the ions' polarisation beyond it. The motion and its forces are only those within the cell. By the forces that set off that motion, the phonons' mean energy is 42 meV, and so the Huang–Rhys factor is 27. That makes the band 0.52 eV wide at half its height in the cold, and 0.63 eV at 300 K. The two states' parabolas cross 1.1 eV up, which is the classical barrier to capture without light. Any error in DD-RSH-CAM's gap passes into these energies. This capture is at the level (0/−1), 3.36 eV above the valence-band top and 0.39 eV below the conduction-band bottom. That isn't among the levels above, since the state at a charge of 0 misses being stable by 0.13 eV where it comes nearest. In that state, with one unpaired electron and 47% of the atoms' spin on one B, it has 3 Se at 2.04 Å, where Mg had 4 Se at 2.54 Å (of which 1 Se is now 3.43 Å away), and lies 1.0 Å off the site."]}, "run_times": ["HSE06 single point, with a search for lower states, in our DFT code (48 atoms): 341 s on 8 vCPUs (Intel Xeon).", "HSE06 relaxation, with a search for lower states, in our DFT code, 4 runs (48 atoms): 96 to 246 s each on 8 vCPUs (AMD EPYC).", "HSE06 band edges of the host in our DFT code (4 atoms): 5 s on 16 vCPUs (AMD EPYC).", "HSE06 relaxation of the host's own cell in our DFT code (4 atoms): 27 s on 8 vCPUs (Intel Xeon).", "HSE06 band edges of the host in our DFT code (4 atoms): 19 s on 8 vCPUs (Intel Xeon).", "DD-RSH-CAM single point, with a search for lower states, in our DFT code, 2 runs (48 atoms): 307 to 441 s each on 8 vCPUs (Intel Xeon).", "DD-RSH-CAM relaxation, with a search for lower states, in our DFT code, 4 runs (48 atoms): 163 to 355 s each on 8 vCPUs (AMD EPYC, Intel Xeon).", "DD-RSH-CAM band edges of the host in our DFT code (4 atoms): 6 s on 16 vCPUs (AMD EPYC).", "DD-RSH-CAM relaxation of the host's own cell in our DFT code (4 atoms): 16 s on 8 vCPUs (Intel Xeon).", "DD-RSH-CAM band edges of the host in our DFT code (4 atoms): 14 s on 8 vCPUs (Intel Xeon).", "HSE06 single point of a reference in our DFT code, 2 runs (2 to 12 atoms): 17 to 18 s each on 8 vCPUs (AMD EPYC).", "r²SCAN+rVV10 single point, with a search for lower states, in our DFT code, 3 runs (48 atoms): 34 to 112 s each on 8 vCPUs (AMD EPYC, Intel Xeon).", "r²SCAN+rVV10 single point of a reference in our DFT code, 2 runs (2 to 12 atoms): 3 to 5 s each on 8 vCPUs (AMD EPYC, Intel Xeon).", "G₀W₀ of the host in our DFT code (4 atoms): 22 s on 16 vCPUs (Intel Xeon).", "G₀W₀ of a doped supercell in our DFT code, 2 runs (48 atoms): 132 to 138 s each on 16 vCPUs (AMD EPYC)."]}